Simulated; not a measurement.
{"formula": "YNi2Ge2", "space_group": "I4/mmm", "property": "relaxed structure and formation energy", "method": {"name": "r²SCAN", "program": "dft", "known_error": "On alloys and other crystals with few anions or none in our tests, it missed measured formation enthalpies by 0.05 eV per atom and volumes by 1.5% on average."}, "notes": ["A learned potential took the relaxation's first steps, and DFT finished it. No distortion of lower symmetry was looked for, except any that an order of spins or orbitals brings, so the crystal may be unstable against one.", "The hull is built from a list of measured and predicted phases of these elements, in the same method. Most of those were relaxed by a learned potential and then loosely by DFT, which in a few left the potential's cell as it was.", "In our tests the cohesive energies of 22 transition metals missed by 0.4 eV per atom on average, and a compound carries its elements' errors in proportion.", "The states at the Fermi level are averaged over about 0.1 eV.", "The formation energy is relative to hcp Y (ferromagnetic in r²SCAN, unlike the real metal; the moments lower it by about 40 meV per atom), ferromagnetic fcc Ni and diamond Ge."], "structure": {"cell": {"a": 4.045, "c": 9.715}, "sites": [["Y", "2a", 0, 0, 0], ["Ni", "4d", 0, 0.5, 0.25], ["Ge", "4e", 0, 0, 0.3702]], "relaxed_in": "r²SCAN", "before_relaxation": {"source": "a calculated one from the Materials Project", "space_group": "I4/mmm", "cell": {"a": 4.047, "c": 9.703}, "sites": [["Y", "2a", 0, 0, 0], ["Ni", "4d", 0, 0.5, 0.25], ["Ge", "4e", 0, 0, 0.3706]]}}, "values": {"formation_energy_eV_per_atom": -0.717, "energy_above_hull_meV_per_atom": 0, "cohesive_energy_eV_per_atom": 4.95, "band_gap_eV": 0.0, "states_at_fermi_level_per_eV_per_atom": 0.61, "unenhanced_sommerfeld_coefficient_mJ_per_K2_per_mol_of_atoms": 1.43, "density_g_per_cm3": 7.34, "volume_Å3_per_atom": 15.9, "magnetic_order": "none", "dimensions_of_bonding": 3, "is_polar": false, "nearest_neighbours_Å": {"Ni–Ge": 2.34, "Y–Ge": 3.13}, "neighbours": {"Y": "8 Ge at 3.13 Å and 8 Ni at 3.16 Å [2 more Ge at 3.60 Å]", "Ni": "4 Ge at 2.34 Å, 4 Ni at 2.86 Å and 4 Y at 3.16 Å", "Ge": "4 Ni at 2.34 Å, 1 Ge at 2.52 Å and 4 Y at 3.13 Å [1 more Y at 3.60 Å]"}, "lowest_mixture_of_other_formulas": [{"formula": "Y3Ni4Ge6", "space_group": "P2_1/m", "share_of_atoms": 0.52, "formation_energy_eV_per_atom": -0.72, "structure_is_by_analogy": true}, {"formula": "YNi3Ge2", "space_group": "C2/m", "share_of_atoms": 0.48, "formation_energy_eV_per_atom": -0.621, "structure_is_from": "Alexandria"}], "energy_above_that_mixture_meV_per_atom": -44}, "notes_on_the_results": {"notes": ["Another structure of this formula, one built by analogy with a form of YPt₂Ge₂, in space group P4/nmm, lies 6 meV per atom above the crystal.", "The relaxed crystal is itself among the listed phases, one from the Materials Project, and the Materials Project or the COD lists a sample in its space group.", "No lower state came from starting with parallel or opposed spins."]}, "run_times": {"relaxation_and_ground_state": ["r²SCAN single point, 13 runs: from 2 s (5 atoms, 400 k-points, light settings) to 35 s (10 atoms, 216 k-points, spin-polarised, light settings) on 4 vCPUs, summing to 3.1 min.", "r²SCAN relaxation, 2 runs (5 atoms, 512 k-points, spin-polarised, 6 steps): 66 s to 2.1 min each on 4 vCPUs.", "r²SCAN single point with band energies (5 atoms, 576 k-points, bands at 284 k-points): 9 s on 4 vCPUs (AMD EPYC 9R45).", "Together these used 26 vCPU-minutes."]}}